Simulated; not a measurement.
{"material": "amorphous Hf₀.₉Sr₀.₁O₁.₆₃N₀.₁₈ on 4H-SiC", "family": "amorphous insulators on GaN and silicon carbide", "design": {"channel": "4H-SiC", "host": "Hf", "guest": "Sr", "share": 0.1, "nitrogen": 0.1}, "what": "band alignment of amorphous Hf₀.₉Sr₀.₁O₁.₆₃N₀.₁₈ on 4H-SiC(0001)", "method": "The line-up is the mean of 10 stacks in r²SCAN, and the insulator's edges are the median of 6 vibrating cells in dielectric-dependent PBE0. All were quenched with the learned potential PET-MAD. The channel's edges are HSE06's, with spin–orbit coupling. The code is our DFT code, but for the channel's lattice and spin–orbit shift and the permittivity, which are VASP's. The interfaces are abrupt, with no interlayer. A stack has a gap if r²SCAN gives it over 0.3 eV at its one k-point. The others are averaged in, and the barriers are unsound if they are the majority. The optical permittivity is from r²SCAN in VASP.", "check_against_measurements": {"summary": "Barriers for holes were compared with 18 photoemission values from three groups, mostly of simple oxides on GaN. A change of insulator within one group's values was 0.63 eV off, against 1.03 eV for predicting no change, but among the metal oxides alone it was hardly better than predicting no change. Barriers for electrons failed the same check (1.6 eV off, no better than no change), and oxynitrides, the interface's own dipole and the other properties are unchecked.", "properties": {"barrier for holes": {"bar": "missed, with an error in a change of 0.63 eV, where 0.5 was allowed and predicting no change gives 1.03", "least_change_taken_as_resolved": "0.65 eV"}}, "failed": {"barrier for electrons": "an error in a change of 1.63 eV, against a bar of 0.50 and 1.60 for predicting no change"}}, "known_limit": "Against 12 measured cases on GaN and SiC, ten of this method's conduction edges were within about 0.8 eV, as often high as low. MgO's was about 3 eV too low, and that of an oxide of Al and Ti 1.5 eV too high. So a change in the barrier for electrons between insulators was no better than predicting none.", "caveats": ["By our own rule, a cell is partly crystallised if its cations' strongest Bragg peak is over half a perfect crystal's. Glassy ones have 0.15 to 0.4 of it, and some lie between.", "The hybrid's gaps of these glasses can miss those of real films by about 2 eV either way. Silica's is 9.9 eV against a measured 8.9 (Afanas'ev and Stesmans, 2000), and MgO's barriers on GaN are 2.3 eV for holes and 0.1 for electrons, against a measured 1.2 and 2.8 (Supardan and colleagues, 2019)."], "against_photoemission": "This very pair wasn't compared. In the check's HfO₂ on 4H-SiC, the insulator's conduction edge over the channel's valence edge is 0.23 eV above one group's measured value, and the barrier for holes is 0.57 eV above one group's measured value. Nitrogen moves the valence edge, and this design may miss by another amount.", "percent_of_stacks_with_a_gap": 100.0, "channel_gap_ev": 3.137, "values": {"electron_barrier_ev": 0.368, "hole_barrier_ev": 1.781, "insulator_gap_ev": 5.286, "density_g_cm3": 8.481, "optical_permittivity": 4.201}, "standard_errors_of_sampling": {"electron_barrier_ev": 0.126, "hole_barrier_ev": 0.13, "insulator_gap_ev": 0.16, "density_g_cm3": 0.062, "optical_permittivity": 0.036}, "partly_crystallised_but_counted_with_the_rest": {"stacks": "0 of 10", "cells_of_the_glass": "0 of 6"}, "definitions": "The barrier for holes is the channel's valence edge less the insulator's, and that for electrons is the insulator's conduction edge less the channel's. By our own rule, the glass's valence edge passes over one filled level for every 20 anions, which in oxides usually puts it 0.2 to 0.7 eV under the highest, and with nitrogen can put it further. Its conduction edge passes over up to as many empty levels that are spread over fewer than ten atoms.", "run_times": ["r²SCAN and HSE06 on the channel's crystal in our DFT code (8 atoms): 8 s on 16 vCPUs (Intel Xeon).", "melt, quench and vibrations of the glass with PET-MAD, 6 runs (101 atoms): 3,575 to 3,692 s each on 4 vCPUs (AMD EPYC).", "r²SCAN relaxation of the glass in our DFT code, 6 runs (101 atoms): 196 to 659 s each on 16 vCPUs (AMD EPYC, Intel Xeon).", "levels of the glass in our DFT code, once with HSE06 and twice with dielectric-dependent PBE0, 6 runs (101 atoms): 480 to 1,556 s each on 16 vCPUs (AMD EPYC, Intel Xeon).", "melt and quench of the insulator on the channel with PET-MAD, 10 runs (275 atoms): 1,076 to 1,880 s each on 16 vCPUs (AMD EPYC).", "r²SCAN relaxation of the stack in our DFT code, 10 runs (371 atoms): 205 to 982 s each on 16 vCPUs (AMD EPYC, Intel Xeon)."]}